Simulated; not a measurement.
{"formula": "WS2", "space_group": "P6_3/mmc", "property": "point defect", "of": {"defect": "F on S's site"}, "method": {"name": "DD-RSH-CAM supercell at one k-point, with the atoms held where r²SCAN+rVV10 left them after a search in PBEsol, and corrected for its size", "program": "VASP 6.6.1, with our DFT code for the band gap and the permittivities, and pydefect 0.10.1 for the correction", "known_error": "Seventeen donors' levels were 0.19 eV from measured ones on average, but the six deeper than 0.1 eV were 0.4 off and the worst 1.7."}, "notes": ["Charges from +1 to −1 were calculated, in a supercell of 54 atoms whose images lie 9.5 Å apart. There, at one mean-value k-point, away from Γ, VASP relaxed nine defect structures with PBEsol, and then, with r²SCAN+rVV10, the best at each charge that the defect held. A relaxation stops, often at its first step in the second functional, once it is predicted to gain under 4 meV more in the first or 8 meV in the second, and that gain is counted. One that runs out of steps may have up to 50 meV left. The size correction (after Kumagai and Oba) uses a static permittivity of 5.2 to 13.2 by axis.", "Only the nearest neighbours are listed, so longer bonds may be left out.", "The remaining notes are on the crystal's structure and ground state.", "A crystal with this formula and space group has been made, but this one began from another, predicted structure, and needn't have the same arrangement of atoms.", "The gap in r²SCAN+rVV10 is typically 20 to 30% too narrow, by our tests."], "values": {"host_band_gap_eV": 1.7, "stable_charges": [1, 0, -1], "transition_levels": [{"charges": "+1/0", "above_valence_band_eV": 0.59, "below_conduction_band_eV": 1.11}, {"charges": "0/-1", "above_valence_band_eV": 1.58, "below_conduction_band_eV": 0.13}]}, "structure": {"cell": {"a": 3.173, "c": 12.623}, "sites": [["W", "2b", 0, 0, 0.25], ["S", "4f", "1/3", "2/3", 0.1263]], "relaxed_in": "r²SCAN+rVV10", "starting_structure": "a calculated one from the Open Quantum Materials Database"}, "ground_state": {"method": "r²SCAN+rVV10", "program": "our DFT code", "energy_above_hull_meV_per_atom": 6, "magnetic_order": "none"}, "notes_on_the_results": {"notes": ["VASP then ran DD-RSH-CAM on three of the defect's structures and on the perfect cell, with the atoms held. Those are the states that were stable in r²SCAN or might become so, and the hybrid hasn't tested any other charge. The valence-band top is the perfect cell's highest level, moved by r²SCAN's step from its k-point to the true top, and the gap of 1.7 eV is DD-RSH-CAM's by our DFT code. These values leave out spin–orbit coupling, which narrows the ground state's gap by 0.06 eV. DD-RSH-CAM's share of exact exchange falls from 100% at short range to 10% at long range, which is the inverse of the crystal's electronic permittivity, and is half way between at 0.3 Å. Where a band edge is made of d levels whose shell isn't full, DD-RSH-CAM's gap can be far too wide: by 1 to 3 eV in the monoxides from MnO to NiO (Liu et al., 2020, J. Phys.: Condens. Matter 32, 015502). In our tests it is 0.7 eV too wide in TiO₂, whose shell is empty, and in LiCoO₂, whose cobalt has no moment, it is 6.5 eV where HSE06 gives 4.2.", "As the Fermi level rises through the gap, the defect's charge goes from +1 to 0, then −1. (+1/0) lies 0.59 eV above the valence-band top and 1.11 eV below the conduction-band bottom. (0/−1) lies 1.58 eV above the valence-band top and 0.13 eV below the conduction-band bottom.", "Counting from the valence-band top, the study from r²SCAN+rVV10's energies, in HSE06's gap of 1.7 eV, has (+1/0) at 0.63 eV; (0/−1) at 1.43 eV. That puts (+1/0) 1.03 eV and (0/−1) 0.23 eV below HSE06's conduction-band bottom.", "At a charge of +1, it has 3 W at 2.22 Å, where S had 3 W at 2.41 Å, and lies 0.3 Å off the site. At a charge of 0, with one unpaired electron and 75% of the atoms' spin on one W, it has 2 W at 2.15 Å, where S had 3 W at 2.41 Å (of which 1 W is now 2.73 Å away), and lies 0.5 Å off the site. At a charge of −1, it has 2 W at 2.16 to 2.19 Å, where S had 3 W at 2.41 Å (of which 1 W is now 2.97 Å away), and lies 0.6 Å off the site.", "The remaining notes are on the crystal's structure and ground state.", "The crystal lies 6 meV per atom above another structure of this formula, a measured one (COD 9012191) in space group P6_3/mmc too but with its atoms arranged differently."]}, "run_times": {"this_property": ["Our DFT code, r²SCAN DFPT permittivity and Born charges with their ground state (6 atoms, 243 k-points, further k-points of its own for the field's response): 26 s on 4 vCPUs (AMD EPYC).", "Our DFT code, RPA@r²SCAN dielectric matrix at one q-point with its ground state (6 atoms, 9 k-points, 988 empty bands, 150 eV screening cutoff): 8 s on 16 vCPUs (AMD EPYC).", "Our DFT code, DD-RSH-CAM single point (6 atoms, 243 k-points): 24 s on 16 vCPUs (AMD EPYC).", "Our DFT code, DD-RSH-CAM's screened stand-in single point with band energies (6 atoms, 243 k-points, bands at 4 k-points): 42 s on 16 vCPUs (AMD EPYC).", "Our DFT code, r²SCAN single point, 2 runs (6 atoms): 3 s (98 k-points) and 4 s (432 k-points) on 4 vCPUs (AMD EPYC).", "Our DFT code, r²SCAN single point with band energies, 4 runs (6 atoms): from 3 s (98 k-points, bands at 14 k-points) to 6 s (243 k-points, bands at 4 k-points) on 4 vCPUs (AMD EPYC), summing to 19 s.", "Our DFT code, HSE06 single point with band energies (6 atoms, 243 k-points, bands at 4 k-points): 52 s on 16 vCPUs (AMD EPYC).", "Our DFT code, r²SCAN DFPT Γ-point phonons, permittivity and Born charges with their ground state (6 atoms, 243 k-points, further k-points of its own for the field's response): 17 s on 16 vCPUs (AMD EPYC).", "pydefect, finite-size charge corrections, 10 runs: 2 to 3 s each on 4 vCPUs (AMD EPYC), summing to 27 s.", "Its runs, timed or not, include those on the perfect crystal, and the semilocal search for the defect's structures."]}}